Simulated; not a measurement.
{"formula": "CoNi2Pt", "space_group": "P4/mmm", "property": "magnetic ground state among collinear orders", "method": {"name": "r²SCAN", "program": "dft", "known_error": "On metals of V to Ni other than oxides and halides in our tests, it told rightly whether a magnet has a net moment or is an antiferromagnet in 82 of 96, made strong magnets' net moments 14% too large on average, and gave moments to 13 of 22 that have no magnetic order. Its competing phases and elements may have used any of our builds. Put on one zero, their energies agreed within 0.13 meV per atom in nine of ten, but about one magnetic run in fifty ended in another state."}, "notes": ["The moments are spins alone, and a site's is that within a sphere whose radius is about 0.4 of its atom's shortest bond.", "The values with spin–orbit coupling rest on a further run, with no atom moved and the spins started along c. All the others leave it out.", "Moments that are too large can reverse the polarisation's sign, as they do in iron.", "r²SCAN puts the magnetic metals Cr, Fe and Co too low in energy beside many of their compounds, so one that has been made can seem unstable, most of all where that element is among its competing phases.", "In our tests r²SCAN made most magnetic metals' net moments too large, a few by over half. A weak moment can be several times too large, and even a large one may not be real."], "caution": "Some of these results are doubtful; see the notes after them.", "structure": {"cell": {"a": 3.624, "c": 3.658}, "sites": [["Co", "1a", 0, 0, 0], ["Ni", "2e", 0, 0.5, 0.5], ["Pt", "1c", 0.5, 0.5, 0]], "relaxed_in": "r²SCAN", "starting_structure": "a calculated one from the Alexandria database"}, "values": {"magnetic_order": "ferromagnetic", "kind_of_order_is_decided_in_this_method": true, "net_moment_μB_per_formula_unit": 4.05, "magnetisation_T": 0.98, "site_moments_μB": {"Co": 2.11, "Ni": 0.9, "Pt": 0.4}, "spin_polarisation_at_fermi_level_percent": -65, "with_spin_orbit": {"sizes_of_spin_moments_μB": {"Co": 2.11, "Ni": 0.9, "Pt": 0.4}, "net_spin_moment_μB_per_formula_unit": 4.06}, "without_it_on_the_same_k_points": {"sizes_of_spin_moments_μB": {"Co": 2.11, "Ni": 0.91, "Pt": 0.41}, "net_spin_moment_μB_per_formula_unit": 4.08}, "list_of_orders": [{"order": "parallel spins", "energy_meV_per_magnetic_atom": 0}, {"order": "spins opposed in none of the Co–Ni pairs at 2.57 Å, half of the Co–Co pairs at 3.62 Å and none at 3.66 Å (0.8 μB on only half of the Ni)", "energy_meV_per_magnetic_atom": 85}, {"order": "spins opposed in half of the Co–Ni pairs at 2.57 Å, half of the Co–Co pairs at 3.62 Å and all at 3.66 Å (0.4 μB on only half of the Ni)", "energy_meV_per_magnetic_atom": 93}, {"order": "spins opposed in all of the Ni–Ni pairs at 2.56 Å, half of the Co–Ni pairs at 2.57 Å, none of the Co–Co pairs at 3.62 Å and all at 3.66 Å (0.3 μB on Ni)", "energy_meV_per_magnetic_atom": 115}]}, "ground_state": {"method": "r²SCAN", "program": "dft", "energy_above_hull_meV_per_atom": 14}, "notes_on_the_results": {"notes": ["By their coarse meshes of k-points, the list's energies can be several meV off.", "The polarisation is averaged over about 0.1 eV, and is negative since it favours the minority spin.", "This is the lowest state found from 12 collinear starts. The list's distances and energies, per Co or Ni atom, are from rougher runs with fewer k-points, on the structure relaxed from parallel spins. With the two compared states relaxed and with the full k-points, the best other state lies 80 meV per Co or Ni atom higher. The list leaves out further states, from +104 up."]}}